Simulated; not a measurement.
{"formula": "Ba2AgSn7", "space_group": "P-4m2", "property": "electric field gradients and quadrupole couplings", "method": {"name": "r²SCAN", "program": "dft", "known_error": "In our tests on 74 crystals, 83 quadrupole couplings of various elements lay typically 10% from the measured ones, and within 25% four times in five, though small ones can be far off."}, "notes": ["The gradients are for atoms at rest. Vzz is the tensor's principal value of largest size. A coupling is the size of eQVzz/h, for the isotope's tabulated quadrupole moment Q (Stone, IAEA, INDC(NDS)-0833, 2021). A site's number counts its element's sites in the structure's order.", "Spin–orbit coupling is left out, which can move the gradients at and beside Sn. In our tests it moved some heavy elements' by next to nothing, and Bi's in Bi₂Se₃ by over half.", "The remaining notes are on the crystal's structure and ground state.", "r²SCAN puts grey tin, the reference for Sn, about 0.1 eV per atom too far below white tin, the metal (against the real difference in Mehl et al., arXiv:2010.07168). So a metal's formation energy can be about 0.1 eV too high for each Sn atom, as our fit to measured intermetallics also finds, with a wide scatter. That changes its energy above the hull only where elemental Sn is a competing phase."], "caution": "The crystal's structure or ground state is in some doubt; see the notes after the results.", "structure": {"cell": {"a": 5.43, "c": 10.64}, "sites": [["Ba", "2g", 0, 0.5, 0.2407], ["Ag", "1a", 0, 0, 0], ["Sn", "1b", 0.5, 0.5, 0], ["Sn", "1c", 0.5, 0.5, 0.5], ["Sn", "1d", 0, 0, 0.5], ["Sn", "2g", 0, 0.5, 0.6142], ["Sn", "2g", 0, 0.5, 0.8849]], "relaxed_in": "r²SCAN", "starting_structure": "a calculated one from the Alexandria database"}, "values": {"sites": {"Ba": {"Vzz_1e21_V_per_m2": -2.53, "asymmetry": 0.42, "Vzz_axis": "along c (towards a neighbouring Sn)", "isotope": "137Ba", "quadrupole_coupling_size_MHz": 14.4, "highest_NQR_line_MHz": 7.42}, "Ag": {"Vzz_1e21_V_per_m2": 1.31, "asymmetry": 0.0}, "Sn1": {"Vzz_1e21_V_per_m2": -19.5, "asymmetry": 0.0}, "Sn2": {"Vzz_1e21_V_per_m2": -15.8, "asymmetry": 0.0}, "Sn3": {"Vzz_1e21_V_per_m2": -16.2, "asymmetry": 0.0}, "Sn4": {"Vzz_1e21_V_per_m2": -5.3, "asymmetry": 0.04}, "Sn5": {"Vzz_1e21_V_per_m2": -13.1, "asymmetry": 0.46}}}, "ground_state": {"method": "r²SCAN", "program": "dft", "energy_above_hull_meV_per_atom": 101, "magnetic_order": "none"}, "notes_on_the_results": {"notes": ["At Ag, Sn1, Sn2, Sn3, Sn4 and Sn5, a coarser mesh of k-points may change the gradient by up to a quarter, or by 0.04 × 10²¹ V/m² where it is small.", "The remaining notes are on the crystal's structure and ground state.", "The crystal's relaxation moved far from the starting structure."]}, "run_times": {"this_property": ["r²SCAN single point with electric field gradients, 2 runs (10 atoms): 12 s (576 k-points) and 18 s (1,280 k-points) on 16 vCPUs (AMD EPYC)."]}}